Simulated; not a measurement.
{"formula": "NaPaI4", "space_group": "C2/m", "property": "magnetic ground state among collinear orders", "method": {"name": "r²SCAN+rVV10", "program": "dft", "known_error": "On compounds of Ce, Yb and the actinides in our tests, it told rightly whether a magnet has a net moment or is an antiferromagnet in 29 of 41, and gave moments to 30 of 43 that have no magnetic order. Its competing phases and elements may have used any of our builds. Put on one zero, their energies agreed within 0.13 meV per atom in nine of ten, but about one magnetic run in fifty ended in another state."}, "notes": ["The moments are spins alone, and a site's is that within a sphere whose radius is about 0.4 of its atom's shortest bond.", "The values with spin–orbit coupling rest on a further run, with no atom moved and the spins started along c. All the others leave it out.", "Few compounds of Pa have been made, so a missing competing phase is likelier than usual.", "A partly filled 5f shell has several states in r²SCAN, and a calculation can end in one that is up to 0.1 eV per atom above the lowest, with another gap and another ranking of the magnetic orders.", "The moments on protactinium are the spins alone, without the orbital moment, which opposes the spin and is usually as large or larger. The real moments on protactinium, and their order, may be quite different, or they may vanish.", "r²SCAN puts the filled 5f levels of protactinium too high and the empty ones too low, so the real gap may be much wider than r²SCAN's, as it was by 1.5 to 2 eV in our tests of three dioxides.", "With spin–orbit coupling a gap in r²SCAN+rVV10 is usually too narrow, so it needn't be nearer the real one than the gap without."], "caution": "Some of these results are doubtful; see the notes after them.", "values": {"magnetic_order": "ferromagnetic", "kind_of_order_is_decided_in_this_method": false, "net_moment_μB_per_formula_unit": 2.0, "magnetisation_T": 0.098, "site_moments_μB": {"Pa": 1.59}, "with_spin_orbit": {"sizes_of_spin_moments_μB": {"Pa": 1.5}, "net_spin_moment_μB_per_formula_unit": 1.94}, "without_it_on_the_same_k_points": {"sizes_of_spin_moments_μB": {"Pa": 1.59}, "net_spin_moment_μB_per_formula_unit": 2.0}}, "structure": {"cell": {"a": 16.019, "b": 4.229, "c": 7.879, "beta": 117.39}, "sites": [["Na", "2a", 0, 0, 0], ["Pa", "2d", 0, 0.5, 0.5], ["I", "4i", 0.1342, 0, 0.7946], ["I", "4i", 0.3735, 0, 0.6991]], "relaxed_in": "r²SCAN+rVV10", "starting_structure": "a calculated one from the Alexandria database"}, "ground_state": {"method": "r²SCAN+rVV10", "program": "dft", "energy_above_hull_meV_per_atom": 48}, "notes_on_the_results": {"notes": ["By their coarse meshes of k-points, the list's energies can be several meV off.", "The magnetic order is undecided, since the lowest states are too close to rank with confidence. One of them has opposed spins and no net moment, and the values are for another.", "This is the lowest state found from 12 collinear starts. The list's distances and energies, per Pa, are from rougher runs with fewer k-points, on the structure relaxed from parallel spins. With the full k-points, and relaxed only where that promised a gain, the best other state lies 0.3 meV per Pa higher. In the rougher runs, an opposed order at +1.1 meV per Pa has a gap in r²SCAN+rVV10 that is 0.05 eV wider than parallel spins'. The list leaves out further states, from +150 up."]}}